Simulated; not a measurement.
{"formula": "BaAuS6", "space_group": "P-1", "property": "band gap", "method": {"name": "HSE06, without phonons or spin–orbit coupling, but for the values that name the coupling", "program": "dft", "known_error": "We have no test on such magnets, and in our tests on 44 magnetic insulators of 3d metals HSE06 missed the measured gap by 0.7 eV on average."}, "notes": ["Whether the gap is direct is judged in the zone of the magnetic cell, which is twice as large as the crystal's primitive cell and folds its bands.", "That is with the moments along c, and is only an estimate, since a magnet's band edges may be other states in the two methods.", "The remaining notes are on the crystal's structure and ground state.", "r²SCAN+rVV10 can choose the wrong magnetic order, or give one to a crystal that really has none."], "caution": "The crystal's structure or ground state is in some doubt; see the notes after the results.", "structure": {"cell": {"a": 5.642, "b": 6.022, "c": 6.286, "alpha": 108.86, "beta": 104.1, "gamma": 92.04}, "sites": [["Ba", "1a", 0, 0, 0], ["Au", "1e", 0.5, 0.5, 0], ["S", "2i", 0.1504, 0.561, 0.1517], ["S", "2i", 0.2813, 0.1584, 0.6624], ["S", "2i", 0.4134, 0.8661, 0.7003]], "relaxed_in": "r²SCAN+rVV10", "starting_structure": "a calculated one from the Alexandria database"}, "values": {"band_gap_eV": 0.58, "gap_type": "indirect", "least_direct_gap_eV": 0.84, "band_gap_with_spin_orbit_eV": 0.59, "sizes_of_the_largest_moments_within_atomic_spheres_μB": {"S": 0.11}}, "ground_state": {"method": "r²SCAN+rVV10", "program": "dft", "energy_above_hull_meV_per_atom": 97, "band_gap_eV": 0.07, "band_gap_with_spin_orbit_eV": 0.08, "magnetic_order": "antiferromagnetic"}, "notes_on_the_results": {"notes": ["The gap with spin–orbit coupling is HSE06's, plus the 0.01 eV that the coupling adds to the gap in r²SCAN+rVV10 on this structure.", "The coupling changes the ground state's gap by at most a third, and on average narrows its direct gaps by under a third of the least one, so the bands are taken not to be inverted by it.", "The remaining notes are on the crystal's structure and ground state.", "Only some starts reach its moments, and DFT often gives such a metal moments that the real one lacks, so this one's may not be real."]}, "run_times": {"this_property": ["HSE06 single point with band energies, 5 runs (16 atoms, 24 k-points, spin-polarised): from 53 s (bands at 10 k-points) to 71 s (bands at 15 k-points) on 16 vCPUs (AMD EPYC), summing to 5.3 min."]}}